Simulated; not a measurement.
{"material": "amorphous SiO₂/largely crystalline HfO₂ with an oxide layer of 75% Ge and 25% Pr", "family": "dipole layers between amorphous silica and largely crystalline hafnia", "design": {"dopant": "Ge", "codopant": "Pr", "share": 25}, "added_cations_1e14_per_cm2": {"Ge": 5.44, "Pr": 1.81}, "method": "Learned potentials made this structure. NEP89 quenched the two films, and PET-MAD relaxed them, and then, with every mass set to 25 u, melted the middle of the stack at 5000 K, held it at 3200 K for 4.5 ps, cooled it to 1400 K in 9 ps and then to 100 K, and relaxed it. r²SCAN in our DFT code at 500 eV (PAW, Γ point, dipole correction) then relaxed it for up to 12 steps, towards 0.12 eV/Å. Atoms tagged 0 stayed where the potentials put them, and those tagged 2 moved as one body. The undoped stacks' and crystalline oxides' values were calculated beforehand in our DFT code, with the same PAW files. A threshold shift is the vacuum step of a blank, which is the same stack with a layer of HfO₂, less this stack's. The learned potential is poor for open 4f shells, so it melted La in place of Pr, and only the DFT relaxation tells the two apart. There Pr is trivalent, with its 4f electrons held in the core, so their levels are left out of the gap.", "check_against_measurements": "This method missed its check: for six elements, differences between mean shifts were 0.32 V off, where 0.25 was allowed and predicting no change gives 0.44. That supports a large change's direction, and not its size. The other quantities are unchecked. No measured shift was compared for Ge. No measured shift was compared for Pr.", "limits": "There is no silicon channel, gate metal or fixed charge, and the layer was put at the interface by hand. The potentials have no explicit long-range electrostatics. PET-MAD's energies favour large dipoles more than r²SCAN's do, so it probably exaggerates differences between layers. The slab's free faces can set its gap. The melt's height is fixed by an assumed volume for each oxide, which the added thickness mostly repeats.", "note": "This is one small glass. Its step scatters from glass to glass by 0.6 to 1.2 V, depending on the layer, so only the mean of many is a prediction. A state's shares are as our DFT code divides it among the atoms, and another division would give other shares.", "caution": "Some of these results are doubtful; see the notes after them.", "zero_of_the_shifts": "The blank only adds HfO₂ to HfO₂, which should shift nothing, yet its vacuum step lies 0.26 ± 0.05 V from that of the stack with no layer, for an unknown cause. So the zero of these shifts is unsure by about that much, and those from the blank were mostly more negative than the measured ones. This layer's mean shift is negative from the blank and positive from the stack with no layer, so the calculation doesn't show which way it moves a threshold.", "threshold_shift_of_all_cells_V": {"mean": -0.194, "standard_error": 0.071, "cells": 126, "mean_from_the_stack_with_no_layer": 0.079}, "r2SCAN": {"vacuum_step_hafnia_less_silica_eV": -0.94, "slab_gap_eV": 3.868, "highest_filled_state_shares": {"Si": 0.05, "O": 0.95, "Hf": 0.0, "Pr": 0.01, "Ge": 0.0}, "lowest_empty_state_shares": {"Si": 0.03, "O": 0.57, "Hf": 0.12, "Pr": 0.04, "Ge": 0.24}, "threshold_shift_V": 0.088, "largest_force_left_eV_per_angstrom": 0.063, "dopants": {"Ge": {"effective_coordination_number": 4.11, "oxygen_bond_angstrom": 1.773, "share_of_its_oxygens_on_Si": 0.15, "share_of_its_oxygens_on_Hf": 0.6}, "Pr": {"effective_coordination_number": 4.69, "oxygen_bond_angstrom": 2.375, "share_of_its_oxygens_on_Si": 0.2, "share_of_its_oxygens_on_Hf": 0.7}}, "Si_O_Si_bridges": 45, "oxygens_on_one_Si": 5, "O_O_bonds": 0}, "structure_from_the_learned_potentials": {"cell_angstrom": [10.5, 10.5, 29.0], "elements": "Si O Si O O O O O O Si O O O O Si Si O Si O Si O O O O Si O Si Si O O Si O O Si Si Si O O O Si O Si O O O Si Si Si Si O O O O O O O O O O O Si Si O O Si O O Si O O O O O O O Hf Hf O O Hf O O O Hf O O Hf O Hf O O Hf O Hf O O Hf Hf O O Hf O O Hf O O O O Hf Hf Hf O O O O O Hf O Hf O O O O O O O O Hf Hf O O O Hf Hf Hf O O O O O O Hf Hf O Pr O O Pr Ge O Ge O O O O Ge O Ge O O O Ge O O Ge O O", "tags": "00010100001101010001111001111001111101100101001000011001000111011110001111212111112121212121211111221211212122221112212222211211122122121222122211111111111111111111111", "positions_angstrom": [[9.522, 5.212, 6.319], [1.116, 10.161, 7.53], [8.882, 2.516, 6.312], [0.165, 8.011, 12.289], [2.77, 6.05, 5.487], [8.353, 3.07, 12.268], [8.828, 3.955, 5.536], [6.67, 3.954, 8.885], [2.35, 8.626, 5.605], [1.227, 9.735, 5.94], [2.576, 7.027, 12.126], [9.806, 5.446, 12.291], [7.623, 1.512, 6.045], [4.25, 8.39, 9.855], [9.323, 7.994, 6.259], [3.462, 4.494, 9.052], [2.025, 3.406, 5.224], [4.542, 7.228, 8.77], [2.175, 1.933, 7.275], [0.924, 1.672, 11.182], [8.464, 1.267, 10.37], [0.72, 1.503, 9.597], [2.399, 4.525, 13.027], [5.944, 7.46, 7.951], [6.15, 8.318, 6.571], [2.422, 2.19, 11.611], [9.367, 7.031, 11.992], [10.094, 7.975, 9.368], [2.992, 0.299, 9.197], [8.635, 5.38, 7.687], [1.447, 2.0, 5.818], [7.114, 9.548, 10.494], [6.176, 2.427, 10.828], [6.16, 9.916, 11.822], [9.405, 4.087, 11.581], [2.077, 3.801, 11.656], [1.71, 0.561, 5.097], [4.22, 3.103, 9.294], [4.78, 0.022, 11.157], [3.375, 7.465, 6.055], [9.518, 6.581, 5.477], [7.505, 1.87, 11.55], [7.717, 8.217, 6.151], [4.428, 5.75, 9.378], [3.365, 7.484, 7.68], [2.111, 4.739, 6.201], [1.553, 8.053, 11.435], [8.258, 4.146, 8.662], [6.875, 0.624, 7.212], [3.033, 4.495, 7.496], [9.944, 7.774, 7.765], [5.872, 8.855, 12.939], [0.396, 3.294, 11.553], [5.924, 9.937, 6.664], [8.842, 2.826, 7.91], [9.715, 9.511, 9.753], [4.935, 7.755, 5.6], [0.576, 4.932, 6.699], [10.242, 9.147, 5.571], [1.118, 7.672, 9.886], [8.308, 10.292, 9.677], [5.763, 2.69, 9.297], [5.98, 1.523, 8.204], [9.136, 7.086, 10.352], [3.593, 9.806, 10.344], [9.01, 4.302, 10.059], [8.167, 7.322, 12.94], [1.67, 0.915, 8.427], [10.326, 1.927, 5.941], [8.086, 10.448, 8.057], [2.318, 4.519, 10.235], [2.306, 9.488, 11.312], [1.499, 1.058, 20.301], [3.027, 0.642, 18.306], [1.436, 4.63, 23.898], [1.183, 10.28, 18.67], [8.441, 6.075, 22.368], [4.674, 8.461, 18.977], [6.689, 5.923, 18.368], [10.387, 7.302, 19.679], [8.797, 0.75, 16.66], [1.783, 3.445, 19.258], [6.684, 2.24, 21.892], [10.425, 2.716, 19.778], [1.429, 2.187, 23.836], [7.297, 3.208, 17.634], [3.184, 3.483, 23.475], [1.491, 6.161, 20.281], [6.686, 3.49, 23.479], [2.789, 6.572, 17.801], [4.939, 9.881, 23.895], [3.315, 2.037, 19.687], [10.182, 7.482, 21.877], [3.177, 7.286, 19.746], [9.882, 9.0, 18.632], [7.123, 8.807, 18.561], [8.367, 10.372, 18.482], [5.44, 9.502, 17.368], [6.689, 10.209, 22.082], [8.441, 9.887, 23.893], [6.628, 2.289, 19.565], [3.189, 4.954, 22.083], [0.814, 0.905, 16.942], [6.483, 7.271, 19.696], [10.185, 10.209, 22.071], [8.844, 2.926, 15.165], [3.183, 2.232, 21.887], [8.573, 3.569, 19.785], [4.939, 0.824, 22.373], [10.188, 8.736, 23.461], [1.436, 0.821, 22.36], [10.177, 2.236, 21.881], [10.264, 5.948, 18.217], [5.03, 1.184, 20.34], [8.481, 6.524, 20.143], [8.437, 2.194, 23.844], [4.939, 6.072, 22.372], [10.02, 1.022, 18.963], [3.19, 8.735, 23.465], [6.699, 7.488, 21.886], [3.192, 7.481, 21.882], [3.19, 10.205, 22.074], [4.933, 4.633, 23.903], [2.156, 9.142, 16.808], [6.593, 1.59, 15.206], [1.438, 7.439, 23.83], [1.717, 10.195, 14.268], [2.488, 0.659, 15.891], [8.426, 5.028, 18.241], [8.448, 7.444, 23.843], [6.688, 4.96, 22.089], [4.833, 6.217, 20.312], [8.436, 0.828, 22.366], [1.438, 6.067, 22.364], [5.164, 2.285, 16.631], [4.931, 2.19, 23.849], [7.925, 0.839, 20.171], [4.944, 7.44, 23.841], [8.438, 4.638, 23.9], [10.187, 4.954, 22.079], [4.782, 2.998, 18.585], [6.694, 8.737, 23.471], [10.184, 3.484, 23.471], [1.439, 9.881, 23.886], [6.515, 7.278, 14.462], [0.114, 0.71, 12.132], [4.783, 6.053, 13.65], [1.772, 4.51, 17.205], [10.001, 2.078, 16.267], [4.658, 7.999, 16.152], [7.465, 3.765, 15.859], [0.598, 1.952, 14.782], [5.751, 3.916, 15.566], [10.217, 3.334, 17.525], [6.993, 0.692, 12.513], [2.969, 7.645, 16.387], [6.998, 9.349, 15.92], [7.724, 0.306, 15.24], [6.367, 0.817, 18.015], [4.47, 0.324, 16.141], [2.36, 6.5, 15.122], [3.118, 6.11, 13.505], [9.091, 10.332, 14.203], [1.653, 8.633, 19.722], [0.205, 0.443, 13.87], [8.168, 5.338, 16.201], [3.164, 2.619, 16.208]]}, "structure_after_r2SCAN": {"cell_angstrom": [10.5, 10.5, 29.0], "elements": "Si O Si O O O O O O Si O O O O Si Si O Si O Si O O O O Si O Si Si O O Si O O Si Si Si O O O Si O Si O O O Si Si Si Si O O O O O O O O O O O Si Si O O Si O O Si O O O O O O O Hf Hf O O Hf O O O Hf O O Hf O Hf O O Hf O Hf O O Hf Hf O O Hf O O Hf O O O O Hf Hf Hf O O O O O Hf O Hf O O O O O O O O Hf Hf O O O Hf Hf Hf O O O O O O Hf Hf O Pr O O Pr Ge O Ge O O O O Ge O Ge O O O Ge O O Ge O O", "tags": "00010100001101010001111001111001111101100101001000011001000111011110001111212111112121212121211111221211212122221112212222211211122122121222122211111111111111111111111", "positions_angstrom": [[9.522, 5.212, 6.319], [1.116, 10.161, 7.53], [8.882, 2.516, 6.312], [0.202, 7.958, 12.272], [2.77, 6.05, 5.487], [8.322, 3.068, 12.246], [8.828, 3.955, 5.536], [6.67, 3.954, 8.885], [2.35, 8.626, 5.605], [1.227, 9.735, 5.94], [2.597, 6.92, 11.999], [9.876, 5.4, 12.26], [7.623, 1.512, 6.045], [4.271, 8.402, 9.838], [9.323, 7.994, 6.259], [3.45, 4.491, 9.049], [2.025, 3.406, 5.224], [4.542, 7.228, 8.77], [2.175, 1.933, 7.275], [0.882, 1.607, 11.129], [8.456, 1.263, 10.357], [0.67, 1.502, 9.54], [2.422, 4.42, 12.956], [5.944, 7.46, 7.951], [6.15, 8.318, 6.571], [2.391, 2.108, 11.526], [9.403, 6.978, 11.979], [10.094, 7.963, 9.366], [2.976, 0.299, 9.218], [8.635, 5.38, 7.687], [1.447, 2.0, 5.818], [7.106, 9.536, 10.464], [6.158, 2.407, 10.819], [6.165, 9.881, 11.805], [9.405, 4.054, 11.57], [2.056, 3.715, 11.595], [1.71, 0.561, 5.097], [4.221, 3.11, 9.288], [4.778, 0.007, 11.172], [3.375, 7.465, 6.055], [9.518, 6.581, 5.477], [7.488, 1.856, 11.535], [7.717, 8.217, 6.151], [4.404, 5.754, 9.385], [3.365, 7.484, 7.68], [2.111, 4.739, 6.201], [1.576, 7.996, 11.396], [8.258, 4.146, 8.662], [6.875, 0.624, 7.212], [3.033, 4.495, 7.496], [9.944, 7.774, 7.765], [5.904, 8.811, 12.914], [0.37, 3.218, 11.534], [5.924, 9.937, 6.664], [8.842, 2.826, 7.91], [9.711, 9.495, 9.754], [4.935, 7.755, 5.6], [0.576, 4.932, 6.699], [10.242, 9.147, 5.571], [1.124, 7.66, 9.847], [8.311, 10.284, 9.673], [5.76, 2.692, 9.292], [5.98, 1.523, 8.204], [9.152, 7.058, 10.344], [3.597, 9.798, 10.349], [9.02, 4.29, 10.051], [8.198, 7.23, 12.923], [1.67, 0.915, 8.427], [10.326, 1.927, 5.941], [8.086, 10.448, 8.057], [2.27, 4.469, 10.189], [2.326, 9.432, 11.309], [1.481, 0.849, 20.088], [3.029, 0.407, 18.109], [1.397, 4.418, 23.686], [1.147, 10.063, 18.48], [8.402, 5.863, 22.156], [4.602, 8.275, 18.801], [6.647, 5.772, 18.125], [10.346, 7.092, 19.465], [8.8, 0.564, 16.472], [1.759, 3.234, 19.06], [6.645, 2.027, 21.68], [10.384, 2.513, 19.561], [1.391, 1.974, 23.623], [7.249, 3.042, 17.403], [3.146, 3.27, 23.262], [1.444, 5.943, 20.065], [6.647, 3.277, 23.266], [2.764, 6.37, 17.609], [4.9, 9.668, 23.682], [3.284, 1.827, 19.478], [10.144, 7.27, 21.665], [3.136, 7.074, 19.554], [9.843, 8.793, 18.429], [7.043, 8.651, 18.41], [8.336, 10.168, 18.276], [5.371, 9.372, 17.243], [6.65, 9.997, 21.869], [8.403, 9.675, 23.68], [6.597, 2.083, 19.378], [3.15, 4.741, 21.87], [0.813, 0.742, 16.789], [6.435, 7.076, 19.492], [10.147, 9.996, 21.859], [8.867, 2.759, 14.978], [3.145, 2.02, 21.675], [8.53, 3.377, 19.561], [4.9, 0.612, 22.16], [10.15, 8.524, 23.248], [1.398, 0.608, 22.148], [10.139, 2.024, 21.669], [10.221, 5.759, 17.985], [4.996, 0.976, 20.131], [8.436, 6.316, 19.924], [8.398, 1.982, 23.632], [4.9, 5.859, 22.159], [9.981, 0.808, 18.786], [3.152, 8.522, 23.253], [6.66, 7.275, 21.674], [3.154, 7.268, 21.67], [3.152, 9.993, 21.862], [4.894, 4.42, 23.69], [2.135, 8.963, 16.652], [6.615, 1.439, 15.059], [1.4, 7.227, 23.618], [1.702, 9.966, 14.137], [2.484, 0.498, 15.739], [8.371, 4.845, 18.012], [8.41, 7.231, 23.631], [6.649, 4.748, 21.877], [4.798, 6.008, 20.102], [8.398, 0.616, 22.154], [1.399, 5.854, 22.152], [5.154, 2.149, 16.442], [4.893, 1.977, 23.636], [7.89, 0.631, 19.969], [4.905, 7.228, 23.629], [8.399, 4.425, 23.687], [10.149, 4.742, 21.866], [4.762, 2.809, 18.406], [6.655, 8.525, 23.258], [10.146, 3.271, 23.258], [1.401, 9.668, 23.673], [6.51, 7.158, 14.396], [0.102, 0.579, 12.019], [4.81, 5.951, 13.508], [1.736, 4.325, 17.03], [9.996, 1.889, 16.086], [4.639, 7.856, 16.002], [7.444, 3.563, 15.621], [0.598, 1.744, 14.606], [5.727, 3.737, 15.319], [10.182, 3.145, 17.345], [6.998, 0.661, 12.483], [2.953, 7.478, 16.231], [6.984, 9.193, 15.805], [7.71, 0.122, 15.068], [6.353, 0.658, 17.82], [4.465, 0.196, 15.952], [2.335, 6.377, 14.953], [3.146, 6.01, 13.38], [9.071, 10.133, 14.029], [1.606, 8.418, 19.534], [0.2, 0.215, 13.737], [8.098, 5.166, 15.963], [3.119, 2.475, 16.065]]}, "notes_on_the_results": {"known_limit": "Where our DFT code holds a lanthanide's 4f shell in the core, it uses pslibrary's PAW files with an added f projector. That projector was set by agreement with VASP, so a repeat in VASP isn't wholly independent. "}, "run_times": ["melt and quench of 2 cells with the learned potential PET-MAD, 64 runs (167 atoms): 2,354 to 7,652 s each on 4 vCPUs (AMD EPYC, Intel Xeon).", "r²SCAN relaxation in our DFT code, 128 runs (167 atoms): 115 to 1,089 s each on 16 vCPUs (AMD EPYC, Intel Xeon).", "HSE06 single point in our DFT code, 4 runs (167 atoms): 449 to 905 s each on 16 vCPUs (AMD EPYC, Intel Xeon)."]}